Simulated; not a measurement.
{"formula": "Cs3Y2NpS6", "space_group": "C2/m", "property": "band gap", "method": {"name": "HSE06, without phonons or spin–orbit coupling", "program": "dft", "known_error": "We have no test on such magnets, and in our tests on four magnetic dioxides of actinides HSE06 missed the measured gap by 0.3 eV on average."}, "notes": ["Whether the gap is direct is judged in the zone of the magnetic cell, which is twice as large as the crystal's primitive cell and folds its bands.", "Spin–orbit coupling, which is left out, splits a partly filled f shell, and may change this gap markedly.", "The remaining notes are on the crystal's structure and ground state.", "A partly filled 5f shell has several states in r²SCAN, and a calculation can end in one that is up to 0.1 eV per atom above the lowest, with another gap and another ranking of the magnetic orders.", "The ground state's moments on neptunium are the spins alone, without the orbital moments that spin–orbit coupling brings. The real moments on neptunium, and their order, may be quite different, or they may vanish.", "r²SCAN puts the filled 5f levels of neptunium too high and the empty ones too low, so the real gap may be much wider than r²SCAN's.", "r²SCAN+rVV10 can choose the wrong magnetic order, or give one to a crystal that really has none."], "values": {"band_gap_eV": 1.84, "gap_type": "indirect, but nearly direct", "least_direct_gap_eV": 1.86, "band_gap_with_spin_orbit_eV": null}, "structure": {"cell": {"a": 7.111, "b": 12.317, "c": 8.359, "beta": 106.47}, "sites": [["Cs", "2a", 0, 0, 0], ["Cs", "4g", 0, 0.3338, 0], ["Y", "4h", 0, 0.1667, 0.5], ["Np", "2d", 0, 0.5, 0.5], ["S", "4i", 0.2214, 0, 0.6835], ["S", "8j", 0.2312, 0.3301, 0.6838]], "relaxed_in": "r²SCAN+rVV10", "starting_structure": "a calculated one from the Alexandria database"}, "ground_state": {"method": "r²SCAN+rVV10", "program": "dft", "energy_above_hull_meV_per_atom": 4, "band_gap_eV": 0.97, "band_gap_with_spin_orbit_eV": 0.74, "magnetic_order": "antiferromagnetic"}, "notes_on_the_results": {"notes": ["HSE06 with spin–orbit coupling isn't set up here for magnets. The change that the coupling makes in r²SCAN+rVV10 would leave a gap of 1.62 eV, but what it does to this partly filled shell there needn't hold in HSE06."]}, "run_times": {"this_property": ["HSE06 single point with band energies, 2 runs (24 atoms, 12 k-points, bands at 7 k-points, spin-polarised): 13 to 57 min each on 32 vCPUs.", "PBEsol+U single point, 2 runs (24 atoms, 4 k-points, spin-polarised): 30 to 41 s each on 4 vCPUs.", "PBEsol+U single point (24 atoms, 4 k-points, spin-polarised): 2.5 min on 16 vCPUs (Intel Xeon).", "PBEsol+U search for the lowest filling of the orbitals (24 atoms, 4 k-points, spin-polarised, light settings): 5.0 min on 4 vCPUs (Intel Xeon).", "Together these used 39 vCPU-hours."]}}